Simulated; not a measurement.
{"formula": "K3Sc3ZrTe8", "space_group": "R-3m", "property": "orbital make-up of the electronic states", "method": {"name": "r²SCAN+rVV10, with Löwdin's projections of the states", "program": "our DFT code", "known_error": "In our tests on 61 crystals, our DFT code and VASP agreed within 0.05 eV on a centre and 1 point on a share nine times in ten, but another choice of orbitals often changes a share by 10 to 60% of itself, and typically moves a centre by 0.1 eV, or by 0.3 for an early metal's d and 0.7 for a metal's p."}, "notes": ["Our DFT code projects the states on free atoms' orbitals, made orthogonal by Löwdin's method, and our own script averages over energy, so counts and shares are approximate.", "A shell's centre is the mean energy of the middle 80% of its filled states, over all its element's atoms, and its marks are the means around their 10% and 90% points. Its count includes its share of the bonds, so a formally empty shell has one too.", "Energies are from the valence-band top, and states are counted down to −17 eV. A shell may have gaps between its marks, so its centre is a mean and needn't be a level. Weight in a distant band can pull a mark far out, and the centre too.", "The shares of the highest filled and the lowest empty state are means over any states that are degenerate with them. Those within 0.3 eV can differ, since a flatter band nearby can outweigh that state.", "The rest of the states lies in shells that aren't named, such as most elements' outer s, or in no orbital, as between the atoms. Most metals' empty p shells aren't projected on, so their neighbours' counts and shares take in part of that weight.", "The d shell of Sc is wide enough to take in part of the neighbours' states, so its weight in the filled states can be too high.", "These states are calculated without spin–orbit coupling, which would split Te 5p.", "The remaining notes are on the crystal's structure and ground state.", "Without spin–orbit coupling, a narrow gap in r²SCAN+rVV10 of a compound of Sb, Te, Hg or Tl can be too wide as well as too narrow.", "With spin–orbit coupling a gap in r²SCAN+rVV10 is usually too narrow, so it needn't be nearer the real one than the gap without."], "values": {"filled_shells": {"K 3p": {"electrons_per_atom": 6.0, "centre_eV": -14.37, "lower_mark_eV": -14.4, "upper_mark_eV": -14.3}, "Sc 3d": {"electrons_per_atom": 1.7, "centre_eV": null, "lower_mark_eV": null, "upper_mark_eV": -1.3}, "Zr 4d": {"electrons_per_atom": 2.7, "centre_eV": null, "lower_mark_eV": null, "upper_mark_eV": -1.6}, "Te 5s": {"electrons_per_atom": 1.8, "centre_eV": -10.7, "lower_mark_eV": -11.2, "upper_mark_eV": -9.8}, "Te 5p": {"electrons_per_atom": 4.8, "centre_eV": -2.28, "lower_mark_eV": -3.6, "upper_mark_eV": -1.1}}, "shares_within_0.3_eV_of_the_valence_band_top_percent": {"Te 5p": 92, "Sc 3d": 4, "Zr 4d": 2, "the rest": 2}, "shares_within_0.3_eV_of_the_conduction_band_bottom_percent": {"Zr 4d": 50, "Sc 3d": 33, "Te 5p": 9, "Te 5s": 1, "the rest": 8}, "shares_of_the_highest_filled_state_percent": {"Te 5p": 99, "the rest": 1}, "shares_of_the_lowest_empty_state_percent": {"Zr 4d": 43, "Sc 3d": 40, "Te 5p": 8, "Te 5s": 1, "the rest": 8}}, "structure": {"cell": {"a": 8.403, "c": 24.644}, "sites": [["K", "9d", 0.5, 0, 0.5], ["Sc", "9e", 0.5, 0, 0], ["Zr", "3a", 0, 0, 0], ["Te", "6c", 0, 0, 0.2665], ["Te", "18h", 0.1661, 0.8339, 0.5996]], "relaxed_in": "r²SCAN+rVV10", "starting_structure": "a calculated one from the Alexandria database"}, "ground_state": {"method": "r²SCAN+rVV10", "program": "our DFT code", "energy_above_hull_meV_per_atom": 8, "magnetic_order": "none"}, "notes_on_the_results": {"notes": ["Part of Sc 3d lies far down, among the s bands, which pull its lower mark down to −6.8 eV, and can pull its centre too, which comes out at −2.30 eV, so neither is given as a value.", "Part of Zr 4d lies far down, among the s bands, which pull its lower mark down to −7.1 eV, and can pull its centre too, which comes out at −2.69 eV, so neither is given as a value.", "The highest energy at which K 3p holds most of the states is −14.28 eV, and the next band begins 2.60 eV above that."]}, "run_times": {"this_property": ["Our DFT code, r²SCAN+rVV10 single point with density of states (15 atoms, 5×5×5 k-mesh, 8×8×8 k-mesh for the density of states): 80 s on 16 vCPUs (Intel Xeon)."]}}